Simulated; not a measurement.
{"formula": "Ba3AlF9", "space_group": "Pnma", "property": "point defect", "of": {"defect": "Ti on Al's site"}, "method": {"name": "r²SCAN supercell at one k-point, searched from several starting structures in PBEsol, relaxed in VASP, given its energies by single points in our DFT code, corrected for its size, and set against HSE06's band edges", "program": "VASP 6.6.1 for the supercells' structures, with our DFT code for their energies, our DFT code for the band edges and the permittivity, and pydefect 0.10.1 for the correction", "known_error": "Twenty-nine levels of Ti to Cu, nearly all in tetrahedral semiconductors, were 0.2 eV from measured ones on average, but both in gaps of over 3.5 eV were 0.8 too high; formation energies were 0.5 eV off for Schottky and Frenkel pairs, nearly all in halides, and a like calculation of neutral oxygen vacancies was 0.8 eV off. All those tests but the oxygen vacancies' had VASP's energies for the supercells, and not our DFT code's. The cells weren't relaxed again in our DFT code, which would usually change the energies only slightly. A capture's relaxation and emission peak are more sensitive to that."}, "notes": ["Charges from +1 to −3 were calculated, in a supercell of 104 atoms whose images lie 11.1 Å apart. There, at one mean-value k-point, away from Γ, VASP relaxed 23 defect structures with PBEsol, and then, with r²SCAN, the best at each charge that the defect held. A relaxation stops, often at its first step in the second functional, once it is predicted to gain under 4 meV more in the first or 8 meV in the second, and that gain is counted. One that runs out of steps may have up to 50 meV left. The size correction (after Kumagai and Oba) uses a static permittivity of 8 to 55 by axis.", "Where Ti has a partly filled d or f shell, its levels are less sure, since r²SCAN misplaces such a shell.", "The remaining notes are on the crystal's structure and ground state.", "The gap of a halide in r²SCAN is typically 25 to 35% too narrow, by our tests."], "caution": "Some of these results are doubtful; see the notes after them.", "values": {"host_band_gap_eV": 8.95, "stable_charges": [1, 0, -1, -2, -3], "transition_levels": [{"charges": "+1/0", "above_valence_band_eV": 4.94, "below_conduction_band_eV": 4.01}, {"charges": "0/-1", "above_valence_band_eV": 6.93, "below_conduction_band_eV": 2.02}, {"charges": "-1/-2", "above_valence_band_eV": 8.01, "below_conduction_band_eV": 0.94}, {"charges": "-2/-3", "above_valence_band_eV": 8.49, "below_conduction_band_eV": 0.46}], "formation_energy_with_fermi_level_at_valence_band_top_eV": {"+1": -4.85, "0": 0.09, "-1": 7.02, "-2": 15.03, "-3": 23.52}, "formation_energy_with_fermi_level_in_mid_gap_eV": -0.37, "growth_for_these_energies": {"favours_the_defect": "most", "chemical_potentials_from_elements_at_0_K_eV": {"Ti": -1.83, "Al": -3.04}, "in_equilibrium_with": ["the phases into which the crystal would decompose, in its place", "solid BaF₂ from the Materials Project", "solid Ba₃Al₂F₁₂ from the Materials Project", "solid BaTiF₅ from our own calculations"]}, "unpaired_electrons": {"+1": 0, "0": 1, "-1": 2, "-2": 3, "-3": 2}, "capture_of_a_carrier": {"charge_before": 0, "captures": "hole", "zero_phonon_line_eV": 4.94, "relaxation_energy_eV": 1.78, "mean_phonon_energy_meV": 56, "huang_rhys_factor": 31.7, "classical_barrier_to_nonradiative_capture_eV": 1.4, "emission_peak_if_radiative_eV": 3.16, "emission_width_at_300_K_eV": 0.84}}, "structure": {"cell": {"a": 10.072, "b": 5.543, "c": 14.835}, "sites": [["Ba", "4c", 0.053, 0.25, 0.1015], ["Ba", "4c", 0.1699, 0.25, 0.5429], ["Ba", "4c", 0.2653, 0.25, 0.8202], ["Al", "4c", 0.4788, 0.25, 0.1682], ["F", "4c", 0.1381, 0.25, 0.275], ["F", "4c", 0.3281, 0.25, 0.1011], ["F", "4c", 0.3601, 0.25, 0.6523], ["F", "8d", 0.0458, 0.0179, 0.4071], ["F", "8d", 0.0812, 0.5192, 0.7413], ["F", "8d", 0.1491, 0.0032, 0.9567]], "relaxed_in": "r²SCAN", "starting_structure": "a measured one from the Crystallography Open Database"}, "ground_state": {"method": "r²SCAN", "program": "our DFT code", "energy_above_hull_meV_per_atom": 8, "magnetic_order": "none"}, "notes_on_the_results": {"notes": ["Aligned by the mean electrostatic potential, HSE06's valence-band top lies 1.06 eV below r²SCAN's, and its conduction-band bottom 0.29 eV above r²SCAN's, whose gap is 7.61 eV with the supercell's settings. Unless it is said below, a deep level stays put while those edges move, so its depth changes by that edge's shift.", "The formation energies and levels are from single points in our DFT code with r²SCAN, at the same k-point, on the structures that VASP relaxed: the perfect cell's and the defect's at charges of +1, 0, −1, −2 and −3. The elements' energies are our DFT code's too, as the chemical potentials are. The structures, the spins, the orbitals that decide which states count and the relaxation that follows a capture are VASP's. So are r²SCAN's own gap and band edges above, and the energy by which the perfect crystal traps a carrier, which therefore compares only roughly with the energies here.", "At a charge of +1, it has 6 F at 1.85 to 1.90 Å, where Al had 6 F at 1.78 to 1.83 Å. At a charge of 0, with one unpaired electron and 97% of the atoms' spin on one Ti, it has 6 F at 1.93 to 2.00 Å, where Al had 6 F at 1.78 to 1.83 Å. At a charge of −1, with two unpaired electrons and 95% of the atoms' spin on one Ti, it has 6 F at 2.05 to 2.12 Å, where Al had 6 F at 1.78 to 1.83 Å. At a charge of −2, with three unpaired electrons and 86% of the atoms' spin on one Ti, it has 6 F at 2.12 to 2.23 Å, where Al had 6 F at 1.78 to 1.83 Å, and lies 0.4 Å off the site, and 2 F atoms have moved 0.7 to 0.9 Å off their sites. At a charge of −3, with two unpaired electrons and 86% of the atoms' spin on one Ti, it has 6 F at 2.13 to 2.33 Å, where Al had 6 F at 1.78 to 1.83 Å, and lies 0.4 Å off the site, and one F atom has moved 1.1 Å off its site.", "These energies put the crystal 8 meV per atom above its competing phases of other formulas, which is within the functional's error, so it is taken as level with them, which narrows the chemical potentials' range or fixes them.", "At a charge of 0 the defect can capture a hole from the valence-band top, which frees 4.94 eV. The atoms then move, by 5.1 amu^½ Å in mass-weighted distance, and give 1.78 eV to phonons, so the emission peaks at 3.16 eV. Of that relaxation, 0.63 eV is the correction for the cell's size, mostly for the ions' polarisation beyond it. The motion and its forces are only those within the cell. By the forces that set off that motion, the phonons' mean energy is 56 meV, and so the Huang–Rhys factor is 32. That makes the band 0.75 eV wide at half its height in the cold, and 0.84 eV at 300 K. The two states' parabolas cross 1.4 eV up, which is the classical barrier to capture without light. Any error in HSE06's gap passes into these energies. Stiff modes rule the phonons' mean energy, so the Huang–Rhys factor is a lower bound. This isn't the light of a transition within Ti's own d or f shells, which wasn't calculated. The hole is taken from its band's edge, though by this method it first traps itself in this crystal, by 1.40 eV, which would lower the zero-phonon line by as much. In our tests in GaN, this method's emission peaks were 0.15 to 0.9 eV too low.", "F₂ is taken as no richer than at 1000 K and 1 bar, and all else is at 0 K. With the Fermi level less than 4.85 eV above the valence-band top, or less than 1.93 eV below the conduction-band bottom, its energy is below zero, so it would form until it had pushed the Fermi level back.", "By this method, the last electron at a charge of −2 and −3 is bound hardly more deeply, if at all, than one that traps itself in the perfect crystal, which gains 0.82 eV with its self-interaction avoided. So it may belong or pass to the host, and those charges may not be stable. Each charge's spin was chosen at a k-point that splits degenerate levels, and in PBEsol unless another came close there, so a higher one may be the true one. Only the nearest neighbours are listed, so longer bonds may be left out. HSE06 often makes so wide a gap too narrow, by a few tenths of an eV or, in the widest, by over 2 eV, so levels may lie further from one edge or both than is given, and one just inside the true gap may be missed. The edges' error also passes into the formation energies of charged states, and of those with a shallow or localised carrier."]}, "run_times": {"this_property": ["Our DFT code, r²SCAN single point (52 atoms, 12 k-points): 26 s on 4 vCPUs (AMD EPYC).", "Our DFT code, HSE06 single point (52 atoms, 8 k-points): 2.5 min on 32 vCPUs (AMD EPYC).", "Our DFT code, r²SCAN single point with band energies (52 atoms, 30 k-points, bands at 4 k-points): 21 s on 16 vCPUs (AMD EPYC).", "Our DFT code, r²SCAN DFPT Γ-point phonons, permittivity and Born charges with their ground state (52 atoms, 12 k-points, further k-points of its own for the field's response): 3.6 min on 16 vCPUs (AMD EPYC).", "pydefect, finite-size charge corrections, 26 runs: 2 to 5 s each on 4 vCPUs, summing to 78 s.", "Our DFT code, r²SCAN single point, 6 runs (104 atoms, 1 k-point): from 45 s to 7.1 min (spin-polarised) on 4 vCPUs (Intel Xeon), summing to 22 min.", "Its runs, timed or not, include those on the perfect crystal, and any on an element, but not those behind its hull of competing phases."]}}